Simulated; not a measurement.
{"material": "amorphous Al₀.₈Si₀.₂O₀.₃₆N₀.₈₃ on InAlAs₂", "family": "amorphous insulators on silicon, germanium and other cubic channels", "design": {"channel": "InAlAs2", "host": "Al", "guest": "Si", "share": 0.2, "nitrogen": 0.7}, "what": "one periodic stack of amorphous Al₀.₈Si₀.₂O₀.₃₆N₀.₈₃ and InAlAs₂(001), with two interfaces", "formula": "Al93In24As40N77O34Si17", "method": "A stack is periodic, with two abrupt interfaces on InAlAs₂(001), and has no native oxide, interlayer, hydrogen or fixed charge. Both of the channel's faces end in Al and In. The insulator has just enough extra anions to take the electrons of the faces' cut bonds. The channel is an unstrained, ordered cell of eight atoms, and not a random alloy. The insulator was melted and quenched between the faces by the learned potential PET-MAD, with every mass set to 25 u, under restraints that keep the channel whole, its back bonds free of anions, the anions apart and the film unpolarised. Then r²SCAN relaxed it for up to about eight steps at one k-point, with the channel's inner planes held, and lined up the two sides by the potentials at their atoms. The insulator's edges are medians over 6 cells of the glass alone, which PET-MAD quenched and r²SCAN relaxed. They are from PBE0 with 1/ε∞ of exact exchange, in one snapshot of PET-MAD's zero-point and 300 K vibrations. The channel's edges are HSE06's at r²SCAN's lattice, with the valence edge raised as spin–orbit coupling raises r²SCAN's. The code is our DFT code, but for the channel's lattice and spin–orbit shift and the glass's ε∞, which are VASP's.", "check_against_measurements": {"summary": "This method failed its check, against internal photoemission from one group on 12 channels and photoemission from seven groups on silicon. Between channels, a change in the insulator's conduction edge over the channel's valence edge was 0.68 eV off (root mean square), where 0.5 was allowed and predicting no change gives 0.70. A change of insulator was 0.69 eV off for electrons, against 0.64, and 0.87 for holes, against 0.92. Without silica, both were about twice as far off as predicting no change. Against internal photoemission, the conduction edges of insulators other than silica lay 0.5 eV too low on silicon, on average, and 0.5 eV too high on germanium. Barriers for holes were 0.7 eV too high on average, and Al₂O₃'s and HfO₂'s on silicon 0.9 to 2.3 eV too high. Nine of the alloy channels weren't compared, SiGe among them. The channel's gap, which the barrier for electrons subtracts, is unchecked, as are the density, the permittivity and the bonds.", "properties": {}}, "caveats": ["The potential feels no long-range field, and it sets where the ions near the interface end up, and so the interface's dipole. Melting eight pairs again in r²SCAN moved their mean barriers by up to 0.7 eV, and the standard errors leave that out.", "A stack has a gap if r²SCAN gives it over 0.3 eV at its one k-point. The others are averaged in, and the mean is unsound if they are the majority.", "By our own rule, a cell is partly crystallised if its cations' strongest Bragg peak is over half a perfect crystal's. Glassy ones have 0.15 to 0.4 of it, and some lie between.", "The hybrid's gaps of these glasses can miss those of real films by about 2 eV either way. Silica's is 9.9 eV against a measured 8.9 (Afanas'ev and Stesmans, 2000)."], "this_stack": {"electron_barrier_ev": 1.468, "hole_barrier_ev": 1.731, "r2scan_gap_at_one_k_point_ev": 0.046}, "mean_of_all_stacks": {"electron_barrier_ev": 1.475, "hole_barrier_ev": 1.726, "percent_with_a_gap": 90.0}, "partly_crystallised": false, "strongest_bragg_peak_of_the_cations": 0.216, "mean_atom_of_the_channel_faces": {"bonds_to_insulator_anions": 1.75, "bonds_to_insulator_cations": 0.562, "bonds_along_the_face": 0.0, "share_with_under_four_bonds": 0.188}, "largest_force_left_ev_angstrom": 0.066, "quench_ps": 13.8, "structure_from_learned_potential": {"lattice_angstrom": [[11.771, 0.0, 0.0], [0.0, 11.771, 0.0], [0.0, 0.0, 33.902]], "sites_fractional": [["Al", 0.9839, 0.017, 0.4371], ["In", 0.311, 0.2926, 0.434], ["Al", 0.0204, 0.5209, 0.4302], ["In", 0.243, 0.7518, 0.4164], ["Al", 0.5453, 0.0055, 0.4443], ["In", 0.7729, 0.2745, 0.441], ["Al", 0.5111, 0.4955, 0.4416], ["In", 0.8085, 0.794, 0.4257], ["As", 0.1263, 0.3707, 0.3921], ["As", 0.4103, 0.1256, 0.3963], ["As", 0.1032, 0.8954, 0.3865], ["As", 0.4008, 0.6205, 0.3903], ["As", 0.6209, 0.3771, 0.3936], ["As", 0.886, 0.1447, 0.3895], ["As", 0.6227, 0.8754, 0.3924], ["As", 0.897, 0.6318, 0.3853], ["Al", 0.0081, 0.2554, 0.3473], ["In", 0.2595, 0.0117, 0.3494], ["Al", 0.0074, 0.7593, 0.3441], ["In", 0.2531, 0.5019, 0.3481], ["Al", 0.5078, 0.2533, 0.3487], ["In", 0.754, 0.0095, 0.3488], ["Al", 0.5056, 0.7522, 0.348], ["In", 0.75, 0.5025, 0.3482], ["As", 0.1142, 0.125, 0.3038], ["As", 0.3858, 0.375, 0.3038], ["As", 0.1142, 0.625, 0.3038], ["As", 0.3858, 0.875, 0.3038], ["As", 0.6142, 0.125, 0.3038], ["As", 0.8858, 0.375, 0.3038], ["As", 0.6142, 0.625, 0.3038], ["As", 0.8858, 0.875, 0.3038], ["Al", 0.0, 0.0, 0.2604], ["In", 0.25, 0.25, 0.2604], ["Al", 0.0, 0.5, 0.2604], ["In", 0.25, 0.75, 0.2604], ["Al", 0.5, 0.0, 0.2604], ["In", 0.75, 0.25, 0.2604], ["Al", 0.5, 0.5, 0.2604], ["In", 0.75, 0.75, 0.2604], ["As", 0.1142, 0.375, 0.217], ["As", 0.3858, 0.125, 0.217], ["As", 0.1142, 0.875, 0.217], ["As", 0.3858, 0.625, 0.217], ["As", 0.6142, 0.375, 0.217], ["As", 0.8858, 0.125, 0.217], ["As", 0.6142, 0.875, 0.217], ["As", 0.8858, 0.625, 0.217], ["Al", 0.0, 0.25, 0.1736], ["In", 0.25, 0.0, 0.1736], ["Al", 0.0, 0.75, 0.1736], ["In", 0.25, 0.5, 0.1736], ["Al", 0.5, 0.25, 0.1736], ["In", 0.75, 0.0, 0.1736], ["Al", 0.5, 0.75, 0.1736], ["In", 0.75, 0.5, 0.1736], ["As", 0.1142, 0.125, 0.1302], ["As", 0.3858, 0.375, 0.1302], ["As", 0.1142, 0.625, 0.1302], ["As", 0.3858, 0.875, 0.1302], ["As", 0.6142, 0.125, 0.1302], ["As", 0.8858, 0.375, 0.1302], ["As", 0.6142, 0.625, 0.1302], ["As", 0.8858, 0.875, 0.1302], ["Al", 0.003, 0.9956, 0.0859], ["In", 0.2533, 0.243, 0.0871], ["Al", 0.0045, 0.5001, 0.0857], ["In", 0.2577, 0.7377, 0.0859], ["Al", 0.5028, 0.997, 0.0865], ["In", 0.749, 0.2523, 0.0876], ["Al", 0.5018, 0.4987, 0.0858], ["In", 0.7489, 0.7543, 0.0833], ["As", 0.1055, 0.3527, 0.0464], ["As", 0.3912, 0.1193, 0.0406], ["As", 0.1168, 0.8647, 0.0414], ["As", 0.3799, 0.6064, 0.0396], ["As", 0.6129, 0.3708, 0.0434], ["As", 0.8779, 0.1172, 0.0431], ["As", 0.6069, 0.8834, 0.037], ["As", 0.9053, 0.6416, 0.0424], ["Al", 0.9719, 0.2453, 0.9972], ["In", 0.2911, 0.9465, 0.0062], ["Al", 0.0073, 0.765, 0.9879], ["In", 0.2582, 0.4337, 0.0001], ["Al", 0.4884, 0.255, 0.9939], ["In", 0.7065, 0.0668, 0.9977], ["Al", 0.4787, 0.7492, 0.9976], ["In", 0.7778, 0.4908, 0.0116], ["Al", 0.9894, 0.3919, 0.7203], ["N", 0.6283, 0.2327, 0.5392], ["Al", 0.4867, 0.4399, 0.8599], ["O", 0.2256, 0.1431, 0.8788], ["N", 0.9849, 0.3394, 0.6172], ["Al", 0.5158, 0.7025, 0.5882], ["N", 0.4812, 0.2549, 0.6105], ["O", 0.1061, 0.0041, 0.7192], ["Al", 0.3793, 0.4457, 0.9272], ["N", 0.4635, 0.9472, 0.4853], ["Al", 0.6021, 0.2934, 0.9195], ["Si", 0.0748, 0.4447, 0.6376], ["N", 0.2529, 0.5598, 0.5186], ["Al", 0.085, 0.7063, 0.6411], ["Al", 0.0475, 0.786, 0.5538], ["Al", 0.2895, 0.4083, 0.5087], ["O", 0.4212, 0.1898, 0.5238], ["N", 0.6752, 0.4734, 0.7619], ["Si", 0.617, 0.5755, 0.9273], ["Al", 0.8902, 0.5698, 0.6798], ["Al", 0.017, 0.1886, 0.6304], ["N", 0.7147, 0.8506, 0.5237], ["Al", 0.5601, 0.8596, 0.5201], ["Al", 0.9384, 0.7003, 0.7569], ["Al", 0.7644, 0.7502, 0.5612], ["N", 0.705, 0.1864, 0.6401], ["Al", 0.6903, 0.5183, 0.5778], ["O", 0.0609, 0.1106, 0.4643], ["Al", 0.763, 0.3723, 0.7308], ["O", 0.9234, 0.4948, 0.4669], ["Al", 0.6546, 0.6134, 0.7351], ["N", 0.7691, 0.604, 0.5335], ["N", 0.5643, 0.4911, 0.5382], ["N", 0.8371, 0.0938, 0.5236], ["O", 0.3708, 0.8259, 0.9683], ["O", 0.1675, 0.7041, 0.681], ["Al", 0.5019, 0.9005, 0.8533], ["N", 0.8762, 0.9238, 0.4572], ["N", 0.038, 0.2322, 0.7287], ["Al", 0.412, 0.5733, 0.538], ["Al", 0.633, 0.2666, 0.5974], ["Al", 0.2663, 0.4548, 0.7049], ["N", 0.6521, 0.6753, 0.8884], ["N", 0.5863, 0.0662, 0.7036], ["O", 0.1425, 0.1485, 0.6521], ["Al", 0.2962, 0.8099, 0.8394], ["N", 0.7182, 0.9217, 0.7548], ["N", 0.7795, 0.678, 0.7704], ["O", 0.0167, 0.8603, 0.6471], ["N", 0.5365, 0.6969, 0.9491], ["Al", 0.0161, 0.7562, 0.9006], ["Al", 0.5448, 0.6827, 0.8469], ["N", 0.0978, 0.8156, 0.8568], ["O", 0.5333, 0.9829, 0.5565], ["N", 0.2408, 0.7956, 0.4746], ["O", 0.1532, 0.0402, 0.793], ["N", 0.609, 0.92, 0.8949], ["Al", 0.6977, 0.9341, 0.6979], ["N", 0.5248, 0.7047, 0.53], ["Al", 0.8288, 0.3389, 0.6391], ["N", 0.3924, 0.3507, 0.9698], ["Al", 0.0587, 0.1044, 0.7581], ["N", 0.5406, 0.4565, 0.9106], ["N", 0.7588, 0.2915, 0.9049], ["N", 0.0358, 0.6729, 0.519], ["O", 0.2501, 0.8212, 0.7479], ["O", 0.7588, 0.1971, 0.8312], ["Al", 0.4251, 0.0803, 0.7029], ["N", 0.9286, 0.0595, 0.6071], ["N", 0.0714, 0.2045, 0.5501], ["O", 0.9296, 0.8858, 0.9725], ["N", 0.0699, 0.9478, 0.5644], ["Si", 0.988, 0.4545, 0.8643], ["N", 0.8453, 0.0001, 0.6885], ["O", 0.2267, 0.0443, 0.5127], ["Al", 0.1687, 0.6657, 0.4881], ["Al", 0.2759, 0.7155, 0.715], ["O", 0.9062, 0.8166, 0.581], ["Al", 0.8715, 0.1666, 0.9145], ["Al", 0.2085, 0.4295, 0.8535], ["O", 0.0093, 0.471, 0.5437], ["N", 0.6218, 0.8133, 0.8244], ["Si", 0.2112, 0.9944, 0.5581], ["Si", 0.6735, 0.698, 0.6561], ["Al", 0.3759, 0.2236, 0.5732], ["N", 0.5616, 0.0935, 0.7974], ["Al", 0.8211, 0.0885, 0.645], ["O", 0.268, 0.442, 0.805], ["Al", 0.4386, 0.3089, 0.6595], ["N", 0.1676, 0.4562, 0.5983], ["N", 0.5316, 0.1791, 0.8839], ["N", 0.7826, 0.0446, 0.9347], ["N", 0.3338, 0.5731, 0.7332], ["N", 0.3658, 0.964, 0.8294], ["N", 0.9679, 0.0973, 0.8684], ["N", 0.6662, 0.673, 0.6031], ["O", 0.4662, 0.3685, 0.7701], ["Si", 0.5647, 0.4386, 0.7918], ["Al", 0.3369, 0.5732, 0.7893], ["O", 0.0103, 0.6582, 0.7998], ["Si", 0.114, 0.6773, 0.8304], ["Al", 0.8859, 0.1542, 0.718], ["N", 0.3619, 0.0423, 0.7493], ["Al", 0.3152, 0.9067, 0.4978], ["Al", 0.4463, 0.5834, 0.6879], ["N", 0.8992, 0.3741, 0.9807], ["N", 0.1224, 0.4076, 0.6837], ["Al", 0.1576, 0.5794, 0.927], ["Al", 0.1798, 0.2485, 0.6979], ["N", 0.3474, 0.1895, 0.8148], ["O", 0.1345, 0.6089, 0.4409], ["Si", 0.016, 0.3857, 0.9457], ["Al", 0.3887, 0.7204, 0.9243], ["Si", 0.6259, 0.7877, 0.9212], ["Al", 0.8712, 0.1009, 0.8236], ["N", 0.2968, 0.8771, 0.5526], ["O", 0.3768, 0.9777, 0.6659], ["Al", 0.7626, 0.3457, 0.8518], ["Al", 0.2839, 0.0935, 0.6442], ["N", 0.9071, 0.0777, 0.7695], ["Al", 0.9206, 0.5604, 0.5132], ["N", 0.0712, 0.7008, 0.945], ["Al", 0.4111, 0.9529, 0.5833], ["N", 0.6248, 0.8346, 0.6665], ["Al", 0.748, 0.8555, 0.8571], ["N", 0.5903, 0.1744, 0.9616], ["Al", 0.2288, 0.9609, 0.7493], ["N", 0.0818, 0.3392, 0.8585], ["Al", 0.9625, 0.095, 0.5531], ["Al", 0.5034, 0.3431, 0.5252], ["N", 0.0101, 0.2294, 0.9382], ["Al", 0.3299, 0.3199, 0.7812], ["O", 0.6127, 0.5843, 0.4645], ["N", 0.1429, 0.7124, 0.5906], ["O", 0.2102, 0.296, 0.4871], ["Al", 0.2993, 0.7498, 0.5889], ["Al", 0.4661, 0.8469, 0.6614], ["O", 0.5705, 0.7276, 0.7532], ["N", 0.1453, 0.4409, 0.9509], ["Al", 0.3277, 0.4689, 0.6054], ["Al", 0.6024, 0.1986, 0.834], ["N", 0.7291, 0.3914, 0.602], ["Al", 0.2449, 0.0759, 0.8323], ["N", 0.8603, 0.4593, 0.8378], ["Al", 0.8134, 0.4176, 0.9345], ["O", 0.2582, 0.3285, 0.7361], ["Al", 0.0825, 0.2056, 0.8867], ["N", 0.6506, 0.0763, 0.4793], ["Al", 0.1298, 0.5703, 0.5581], ["Si", 0.6443, 0.1951, 0.6866], ["O", 0.7277, 0.8228, 0.9516], ["O", 0.0023, 0.5715, 0.6417], ["N", 0.3701, 0.4565, 0.6607], ["Al", 0.8206, 0.5192, 0.7898], ["N", 0.9435, 0.4595, 0.9112], ["N", 0.3478, 0.3751, 0.8768], ["N", 0.1008, 0.5644, 0.8651], ["O", 0.9676, 0.5908, 0.7229], ["N", 0.9487, 0.8487, 0.7451], ["Si", 0.6267, 0.6015, 0.5119], ["N", 0.3596, 0.3775, 0.5568], ["N", 0.6065, 0.3594, 0.8329], ["O", 0.9079, 0.2012, 0.6663], ["Si", 0.4197, 0.071, 0.7932], ["Al", 0.9763, 0.9321, 0.8579], ["N", 0.8493, 0.4182, 0.686], ["Al", 0.139, 0.1707, 0.5016], ["N", 0.6026, 0.5978, 0.6841], ["N", 0.2997, 0.0763, 0.5898], ["Si", 0.7298, 0.1783, 0.5088], ["Al", 0.6188, 0.0709, 0.9176], ["Si", 0.9767, 0.9231, 0.6049], ["N", 0.4222, 0.4022, 0.4737], ["N", 0.7388, 0.2123, 0.7276], ["Al", 0.5301, 0.0892, 0.5188], ["N", 0.8494, 0.9341, 0.8228], ["N", 0.3131, 0.5892, 0.9255], ["O", 0.8884, 0.4081, 0.7604], ["Si", 0.8352, 0.9049, 0.9388], ["N", 0.4344, 0.8224, 0.6095], ["Al", 0.9844, 0.9192, 0.6991], ["Al", 0.3697, 0.2211, 0.8709], ["N", 0.3832, 0.6121, 0.5893], ["N", 0.4906, 0.5526, 0.8183], ["Si", 0.6715, 0.7897, 0.777], ["Al", 0.6516, 0.0819, 0.7543], ["Al", 0.7813, 0.9672, 0.4971], ["O", 0.8084, 0.6866, 0.6677], ["N", 0.2507, 0.6825, 0.8147], ["N", 0.4213, 0.7722, 0.8719], ["N", 0.72, 0.5232, 0.9544], ["Si", 0.8621, 0.9352, 0.7709], ["N", 0.8831, 0.848, 0.8942], ["O", 0.3982, 0.73, 0.6835], ["Al", 0.0562, 0.3499, 0.5689], ["O", 0.5605, 0.3024, 0.6898], ["N", 0.3374, 0.1974, 0.6791]]}, "structure_after_r2scan": {"lattice_angstrom": [[11.771, 0.0, 0.0], [0.0, 11.771, 0.0], [0.0, 0.0, 33.902]], "sites_fractional": [["Al", 0.9777, 0.0133, 0.4385], ["In", 0.3031, 0.2896, 0.4353], ["Al", 0.0124, 0.5184, 0.4309], ["In", 0.2375, 0.7449, 0.4178], ["Al", 0.5364, 0.0053, 0.4453], ["In", 0.7754, 0.2828, 0.4434], ["Al", 0.5023, 0.4921, 0.4432], ["In", 0.7995, 0.7911, 0.4278], ["As", 0.1219, 0.3679, 0.3934], ["As", 0.4061, 0.1253, 0.3975], ["As", 0.1003, 0.8952, 0.3878], ["As", 0.3967, 0.6168, 0.3906], ["As", 0.6165, 0.3781, 0.3944], ["As", 0.8774, 0.1452, 0.3904], ["As", 0.616, 0.8737, 0.394], ["As", 0.8913, 0.6322, 0.3865], ["Al", 0.0053, 0.2519, 0.3478], ["In", 0.2584, 0.0095, 0.3499], ["Al", 0.0049, 0.7567, 0.3449], ["In", 0.2487, 0.4976, 0.3482], ["Al", 0.5059, 0.2515, 0.3491], ["In", 0.7499, 0.0044, 0.3492], ["Al", 0.5032, 0.7501, 0.3483], ["In", 0.7486, 0.5008, 0.3483], ["As", 0.1142, 0.125, 0.3038], ["As", 0.3858, 0.375, 0.3038], ["As", 0.1142, 0.625, 0.3038], ["As", 0.3858, 0.875, 0.3038], ["As", 0.6142, 0.125, 0.3038], ["As", 0.8858, 0.375, 0.3038], ["As", 0.6142, 0.625, 0.3038], ["As", 0.8858, 0.875, 0.3038], ["Al", 0.0, 0.0, 0.2604], ["In", 0.25, 0.25, 0.2604], ["Al", 0.0, 0.5, 0.2604], ["In", 0.25, 0.75, 0.2604], ["Al", 0.5, 0.0, 0.2604], ["In", 0.75, 0.25, 0.2604], ["Al", 0.5, 0.5, 0.2604], ["In", 0.75, 0.75, 0.2604], ["As", 0.1142, 0.375, 0.217], ["As", 0.3858, 0.125, 0.217], ["As", 0.1142, 0.875, 0.217], ["As", 0.3858, 0.625, 0.217], ["As", 0.6142, 0.375, 0.217], ["As", 0.8858, 0.125, 0.217], ["As", 0.6142, 0.875, 0.217], ["As", 0.8858, 0.625, 0.217], ["Al", 0.0, 0.25, 0.1736], ["In", 0.25, 0.0, 0.1736], ["Al", 0.0, 0.75, 0.1736], ["In", 0.25, 0.5, 0.1736], ["Al", 0.5, 0.25, 0.1736], ["In", 0.75, 0.0, 0.1736], ["Al", 0.5, 0.75, 0.1736], ["In", 0.75, 0.5, 0.1736], ["As", 0.1142, 0.125, 0.1302], ["As", 0.3858, 0.375, 0.1302], ["As", 0.1142, 0.625, 0.1302], ["As", 0.3858, 0.875, 0.1302], ["As", 0.6142, 0.125, 0.1302], ["As", 0.8858, 0.375, 0.1302], ["As", 0.6142, 0.625, 0.1302], ["As", 0.8858, 0.875, 0.1302], ["Al", 0.0019, 0.9957, 0.0859], ["In", 0.2524, 0.2439, 0.0873], ["Al", 0.0027, 0.4997, 0.0857], ["In", 0.2559, 0.74, 0.0861], ["Al", 0.5023, 0.996, 0.0865], ["In", 0.7485, 0.2524, 0.0874], ["Al", 0.5005, 0.4989, 0.0859], ["In", 0.7475, 0.7553, 0.0835], ["As", 0.0979, 0.3473, 0.0469], ["As", 0.3893, 0.1194, 0.0418], ["As", 0.1134, 0.865, 0.0413], ["As", 0.3744, 0.6046, 0.0403], ["As", 0.6094, 0.3693, 0.0436], ["As", 0.8739, 0.114, 0.0431], ["As", 0.603, 0.8802, 0.0368], ["As", 0.9034, 0.6421, 0.0428], ["Al", 0.9641, 0.2415, 0.997], ["In", 0.2864, 0.9498, 0.0057], ["Al", 0.0017, 0.7642, 0.9884], ["In", 0.2502, 0.4346, 0.0011], ["Al", 0.482, 0.254, 0.9947], ["In", 0.6997, 0.0648, 0.9983], ["Al", 0.4709, 0.7463, 0.9981], ["In", 0.774, 0.4909, 0.0123], ["Al", 0.9781, 0.3827, 0.7214], ["N", 0.619, 0.2304, 0.5402], ["Al", 0.4761, 0.436, 0.8608], ["O", 0.2155, 0.1383, 0.8801], ["N", 0.973, 0.3352, 0.6184], ["Al", 0.5066, 0.7002, 0.5893], ["N", 0.4702, 0.2512, 0.6112], ["O", 0.0941, 0.9985, 0.7205], ["Al", 0.3715, 0.4423, 0.9283], ["N", 0.4545, 0.9454, 0.4864], ["Al", 0.5926, 0.2893, 0.9201], ["Si", 0.0628, 0.4398, 0.6386], ["N", 0.2446, 0.5565, 0.5204], ["Al", 0.074, 0.7014, 0.6419], ["Al", 0.0384, 0.7819, 0.5549], ["Al", 0.2813, 0.4052, 0.51], ["O", 0.4126, 0.1867, 0.5246], ["N", 0.665, 0.4687, 0.763], ["Si", 0.6085, 0.5716, 0.9279], ["Al", 0.8795, 0.565, 0.6815], ["Al", 0.0047, 0.1841, 0.6315], ["N", 0.7059, 0.8494, 0.5249], ["Al", 0.551, 0.857, 0.5208], ["Al", 0.9258, 0.697, 0.7584], ["Al", 0.7548, 0.7465, 0.5618], ["N", 0.6922, 0.1812, 0.6408], ["Al", 0.6792, 0.5152, 0.5788], ["O", 0.0518, 0.1106, 0.465], ["Al", 0.7518, 0.367, 0.7317], ["O", 0.9153, 0.4878, 0.4678], ["Al", 0.6426, 0.6093, 0.7363], ["N", 0.7583, 0.6005, 0.5347], ["N", 0.5532, 0.488, 0.5396], ["N", 0.8262, 0.093, 0.5251], ["O", 0.3643, 0.823, 0.9693], ["O", 0.1545, 0.698, 0.6823], ["Al", 0.4913, 0.896, 0.8544], ["N", 0.8703, 0.9217, 0.4592], ["N", 0.0268, 0.2256, 0.7295], ["Al", 0.4036, 0.5716, 0.5394], ["Al", 0.624, 0.2625, 0.5977], ["Al", 0.2542, 0.4499, 0.7058], ["N", 0.6423, 0.6722, 0.8892], ["N", 0.5746, 0.061, 0.7045], ["O", 0.1308, 0.1442, 0.6531], ["Al", 0.2848, 0.8057, 0.8406], ["N", 0.7058, 0.9174, 0.7561], ["N", 0.7669, 0.6737, 0.7721], ["O", 0.0062, 0.8566, 0.6481], ["N", 0.5282, 0.6925, 0.9501], ["Al", 0.0074, 0.7513, 0.9012], ["Al", 0.5339, 0.6788, 0.8477], ["N", 0.0895, 0.812, 0.8581], ["O", 0.5235, 0.98, 0.5577], ["N", 0.2311, 0.7919, 0.476], ["O", 0.142, 0.0351, 0.7941], ["N", 0.5963, 0.9159, 0.8967], ["Al", 0.6862, 0.929, 0.6988], ["N", 0.5158, 0.7025, 0.5314], ["Al", 0.818, 0.3352, 0.6406], ["N", 0.3845, 0.3493, 0.9715], ["Al", 0.0469, 0.099, 0.7592], ["N", 0.5317, 0.4526, 0.9114], ["N", 0.7492, 0.2881, 0.906], ["N", 0.0259, 0.6682, 0.5204], ["O", 0.2414, 0.8165, 0.7485], ["O", 0.7477, 0.1919, 0.8327], ["Al", 0.4134, 0.0751, 0.7038], ["N", 0.9176, 0.0553, 0.6083], ["N", 0.0616, 0.2003, 0.5513], ["O", 0.9202, 0.8825, 0.9735], ["N", 0.0602, 0.9432, 0.5659], ["Si", 0.9767, 0.451, 0.8652], ["N", 0.8331, 0.9956, 0.6897], ["O", 0.2158, 0.0403, 0.5136], ["Al", 0.1587, 0.6604, 0.4895], ["Al", 0.2646, 0.7102, 0.7155], ["O", 0.8963, 0.8121, 0.5821], ["Al", 0.861, 0.1621, 0.915], ["Al", 0.198, 0.4251, 0.8544], ["O", 0.9974, 0.4664, 0.5451], ["N", 0.6108, 0.8102, 0.8256], ["Si", 0.2007, 0.9904, 0.559], ["Si", 0.6619, 0.6928, 0.6573], ["Al", 0.3638, 0.2176, 0.5734], ["N", 0.5506, 0.0893, 0.7984], ["Al", 0.8092, 0.0836, 0.6459], ["O", 0.2575, 0.4376, 0.8062], ["Al", 0.426, 0.3047, 0.6608], ["N", 0.1557, 0.4523, 0.5995], ["N", 0.52, 0.1752, 0.885], ["N", 0.7729, 0.0401, 0.9357], ["N", 0.3226, 0.5681, 0.734], ["N", 0.3551, 0.9601, 0.8308], ["N", 0.9567, 0.093, 0.8695], ["N", 0.6564, 0.6689, 0.6044], ["O", 0.4556, 0.364, 0.7714], ["Si", 0.5544, 0.4343, 0.7928], ["Al", 0.3254, 0.569, 0.7901], ["O", 0.9982, 0.6568, 0.8017], ["Si", 0.1042, 0.6733, 0.8314], ["Al", 0.8743, 0.1488, 0.7187], ["N", 0.3506, 0.0381, 0.7504], ["Al", 0.3059, 0.9056, 0.4987], ["Al", 0.4346, 0.578, 0.6882], ["N", 0.8907, 0.3709, 0.9818], ["N", 0.1105, 0.4022, 0.6848], ["Al", 0.1492, 0.5763, 0.9278], ["Al", 0.1681, 0.2429, 0.6987], ["N", 0.3362, 0.1855, 0.8158], ["O", 0.1269, 0.6054, 0.4423], ["Si", 0.0066, 0.3835, 0.9463], ["Al", 0.3795, 0.7167, 0.9253], ["Si", 0.6163, 0.7841, 0.9223], ["Al", 0.8599, 0.0959, 0.8246], ["N", 0.2866, 0.8734, 0.5536], ["O", 0.3641, 0.9727, 0.6672], ["Al", 0.7519, 0.3411, 0.8527], ["Al", 0.2721, 0.0887, 0.6452], ["N", 0.8946, 0.0734, 0.7706], ["Al", 0.9102, 0.5554, 0.514], ["N", 0.0645, 0.6989, 0.9457], ["Al", 0.401, 0.9487, 0.584], ["N", 0.6125, 0.8289, 0.6681], ["Al", 0.7386, 0.8482, 0.858], ["N", 0.5819, 0.1714, 0.9624], ["Al", 0.2178, 0.956, 0.7499], ["N", 0.0706, 0.3357, 0.8597], ["Al", 0.9521, 0.0916, 0.5543], ["Al", 0.4939, 0.3394, 0.5259], ["N", 0.0008, 0.2258, 0.9392], ["Al", 0.3191, 0.3155, 0.7819], ["O", 0.6028, 0.581, 0.466], ["N", 0.1331, 0.708, 0.5918], ["O", 0.2028, 0.2927, 0.4887], ["Al", 0.2893, 0.7458, 0.5899], ["Al", 0.4541, 0.8421, 0.6622], ["O", 0.5584, 0.7224, 0.7549], ["N", 0.1349, 0.4392, 0.9528], ["Al", 0.3162, 0.4664, 0.6062], ["Al", 0.5908, 0.1943, 0.835], ["N", 0.7176, 0.3884, 0.6038], ["Al", 0.2342, 0.0713, 0.8333], ["N", 0.8488, 0.4559, 0.8389], ["Al", 0.8034, 0.4132, 0.9354], ["O", 0.2467, 0.3233, 0.737], ["Al", 0.072, 0.2015, 0.8874], ["N", 0.6415, 0.0739, 0.4807], ["Al", 0.1181, 0.5659, 0.5593], ["Si", 0.6325, 0.1897, 0.6873], ["O", 0.7188, 0.8182, 0.9523], ["O", 0.9908, 0.5667, 0.6431], ["N", 0.3584, 0.4514, 0.6615], ["Al", 0.8099, 0.5134, 0.7903], ["N", 0.9331, 0.4564, 0.9123], ["N", 0.3371, 0.3718, 0.8782], ["N", 0.0908, 0.5601, 0.8664], ["O", 0.954, 0.587, 0.725], ["N", 0.9368, 0.8449, 0.7461], ["Si", 0.6161, 0.5983, 0.5132], ["N", 0.3497, 0.3725, 0.559], ["N", 0.596, 0.3549, 0.8339], ["O", 0.8946, 0.1966, 0.6671], ["Si", 0.4087, 0.0666, 0.7941], ["Al", 0.9659, 0.9274, 0.8587], ["N", 0.8386, 0.4135, 0.6876], ["Al", 0.1295, 0.1684, 0.5025], ["N", 0.5913, 0.5918, 0.6853], ["N", 0.2894, 0.0725, 0.5908], ["Si", 0.7194, 0.1769, 0.5089], ["Al", 0.6071, 0.0663, 0.9186], ["Si", 0.966, 0.9192, 0.6057], ["N", 0.4139, 0.3987, 0.4754], ["N", 0.7268, 0.2074, 0.7286], ["Al", 0.5211, 0.0861, 0.5198], ["N", 0.8389, 0.9286, 0.8239], ["N", 0.3049, 0.5851, 0.9279], ["O", 0.8771, 0.4003, 0.7617], ["Si", 0.826, 0.9003, 0.9396], ["N", 0.424, 0.819, 0.6105], ["Al", 0.9722, 0.9146, 0.6999], ["Al", 0.3594, 0.2179, 0.8717], ["N", 0.3742, 0.609, 0.5908], ["N", 0.4805, 0.5482, 0.8194], ["Si", 0.6601, 0.7852, 0.7782], ["Al", 0.6404, 0.0772, 0.7551], ["Al", 0.772, 0.9658, 0.498], ["O", 0.7964, 0.6814, 0.6697], ["N", 0.2405, 0.678, 0.8158], ["N", 0.4102, 0.7674, 0.8728], ["N", 0.7111, 0.5197, 0.9554], ["Si", 0.8499, 0.9309, 0.7718], ["N", 0.8737, 0.8424, 0.8951], ["O", 0.3861, 0.7242, 0.6837], ["Al", 0.0447, 0.3456, 0.5699], ["O", 0.5485, 0.2968, 0.6904], ["N", 0.3266, 0.1925, 0.6801]]}, "definitions": "The barrier for holes is the channel's valence edge less the insulator's, and that for electrons is the insulator's conduction edge less the channel's. By our own rule, the glass's valence edge passes over one filled level for every 20 anions, which in oxides usually puts it 0.2 to 0.7 eV under the highest, and with nitrogen can put it further. Its conduction edge passes over up to as many empty levels that are spread over fewer than ten atoms.", "run_times": ["r²SCAN and HSE06 on the channel's crystal in our DFT code (8 atoms): 322 s on 16 vCPUs (Intel Xeon).", "melt, quench and vibrations of the glass with PET-MAD, 6 runs (131 atoms): 1,709 to 1,812 s each on 4 vCPUs (Intel Xeon).", "r²SCAN relaxation of the glass in our DFT code, 6 runs (131 atoms): 104 to 210 s each on 16 vCPUs (AMD EPYC, Intel Xeon).", "levels of the glass in our DFT code, once with HSE06 and twice with dielectric-dependent PBE0, 6 runs (131 atoms): 132 to 283 s each on 16 vCPUs (AMD EPYC).", "melt and quench of the insulator on the channel with PET-MAD, 10 runs (285 atoms): 717 to 1,866 s each on 16 vCPUs (AMD EPYC, Intel Xeon).", "r²SCAN relaxation of the stack in our DFT code, 10 runs (285 atoms): 189 to 485 s each on 16 vCPUs (AMD EPYC, Intel Xeon)."]}